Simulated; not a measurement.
{"formula": "NaAg2CrBr6", "space_group": "R3", "property": "refractive index and optical absorption", "method": {"name": "r²SCAN+U+rVV10 by independent particles, moved to HSE06's gap, without excitons, local fields, phonons or spin–orbit coupling", "program": "dft", "known_error": "We have no test on magnets, and in our tests on 54 other crystals with direct gaps over 1.2 eV, it missed the refractive index measured below the gap by 3% on average."}, "notes": ["In a magnet one shift for all transitions is crude, and those within an ion's own shell, which colour many such crystals, are missing.", "The onsets share the error of HSE06's gap. In our tests on 44 magnetic insulators of 3d metals, HSE06 missed the measured gap, mostly an edge of absorption, by 0.7 eV on average, and was usually too wide.", "Coordinates of k are in the reciprocal axes of the conventional cell.", "The remaining notes are on the crystal's structure and ground state.", "In our tests on five chlorides and bromides, the gap in r²SCAN with a U was up to 1.5 eV too narrow.", "r²SCAN+U+rVV10 can choose the wrong magnetic order, or give one to a crystal that really has none."], "values": {"refractive_index_at_long_wavelengths": 2.1, "electronic_permittivity": 4.39, "refractive_index_at_589_nm": 2.27, "refractive_index_at_589_nm_by_polarisation": {"across c": 2.28, "along c": 2.25}, "birefringence_at_long_wavelengths": 0.026, "birefringence_at_589_nm": 0.033, "abbe_number": null, "onset_of_direct_absorption_at_1_per_μm_eV": 2.31, "onset_above_band_gap_eV": 0.02, "onset_of_direct_absorption_at_10_per_μm_eV": 2.55, "direct_absorption_at_589_nm_per_μm": 0, "efficiency_of_an_ideal_solar_cell_0.5_μm_thick_by_direct_absorption_percent": 15.7}, "structure": {"cell": {"a": 6.98, "c": 18.47}, "sites": [["Na", "3a", 0, 0, 0], ["Ag", "3a", 0, 0, 0.1949], ["Ag", "3a", 0, 0, 0.711], ["Cr", "3a", 0, 0, 0.5073], ["Br", "9b", 0.0454, 0.3576, 0.096], ["Br", "9b", 0.0391, 0.6604, 0.2548]], "relaxed_in": "r²SCAN+U+rVV10 (U = 1 eV on Cr)", "starting_structure": "a calculated one from the Alexandria database"}, "ground_state": {"method": "r²SCAN+U+rVV10", "program": "dft", "energy_above_hull_meV_per_atom": 48, "magnetic_order": "ferromagnetic"}, "notes_on_the_results": {"notes": ["Every transition is moved up by 0.98 eV, which makes the least direct gap 2.30 eV, as in HSE06. That is also its band gap, to within 0.02 eV.", "The transition across r²SCAN+U+rVV10's least direct gap, at a point near k = (0.12, 0.3, 0.82), is weak: its Kane energy 2|p|²/m is 0.07 eV, as a mean over polarisations (0.09 across c and 0.01 along c). No transition at that point up to 3.0 eV higher has a mean Kane energy of 1 eV.", "Some polarisation reaches 1 per μm at 2.30 eV, and at 2.42 eV all of them do, a spread of 0.12 eV. By axis, it is first reached at 2.30 eV across c and 2.42 eV along c.", "Up to 9 eV, the mean ε₂, smoothed by 0.1 eV, has 5 peaks, of which the lowest in energy and the most prominent are 1.5 at 2.6 eV, 1.8 at 3.1 eV, 3.4 at 5.9 eV and 4.2 at 7.8 eV.", "The mean index rises by 0.3965 from 656 to 486 nm, for an Abbe number of 3.2, which doesn't count, since the crystal absorbs at or near those wavelengths.", "Sunlight (AM1.5G) offers 9.1 mA/cm² above the band gap of 2.29 eV, of which a film 500 nm thick on a mirror, with no reflection at its front, absorbs 8.6. With only the radiative loss of a perfect absorber with that gap, a film's efficiency would be 15.7%."]}, "run_times": {"this_property": ["HSE06 single point with band energies (10 atoms, 3×3×3 k-mesh, bands at 5 k-points, spin-polarised): 34 s on 16 vCPUs (AMD EPYC).", "r²SCAN+U+rVV10 single point with independent-particle optics (10 atoms, 256 k-points, 106 bands, k·p interpolation between the k-points, spin-polarised): 33 s on 16 vCPUs (AMD EPYC).", "r²SCAN+U+rVV10 single point with independent-particle optics (10 atoms, 256 k-points, 1 k-point for the optics, 21 empty bands, spin-polarised): 43 s on 16 vCPUs (AMD EPYC).", "Together these used 29 vCPU-minutes."]}}